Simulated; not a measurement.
{"formula": "TbNiSb2", "space_group": "P4/nmm", "property": "Mössbauer parameters", "of": {"nucleus": "121Sb"}, "method": {"name": "r²SCAN", "program": "our DFT code", "known_error": "In our tests its isomer shifts missed 16 measured ones by 0.5 mm/s on average, and its quadrupole couplings missed 83 measured ones of various elements, three of them Sb's, by 10% in the median."}, "notes": ["The parameters are for atoms at rest. Velocities are for the γ ray of 37.13 keV. The coupling is eQVzz, for the ground level's tabulated quadrupole moment Q of −543 mb (Stone, IAEA, INDC(NDS)-0833, 2021). A site's number counts its element's sites in the structure's order.", "The isomer shift is against InSb, from the density at the nucleus by a straight line that is fitted to the measured shifts of 16 sites. In our tests that line put InSb itself at +0.47 mm/s, and not at zero. How well it ranks similar crystals hasn't been tested. Any hyperfine field from the 4f moments of Tb is left out.", "Spin–orbit coupling is left out, which can move the gradients at and beside Sb. In our tests it moved some heavy elements' by next to nothing, and Bi's in Bi₂Se₃ by over half.", "The remaining notes are on the crystal's structure and ground state.", "Tb is calculated as trivalent, with its 4f electrons held in the core, so their moment and levels are left out. Its PAW file is pslibrary's, regenerated with an added f projector that was set by agreement with VASP.", "The ground state's values with spin–orbit coupling are our DFT code's without it, plus the changes that VASP finds in r²SCAN, since our DFT code can't add it with our PAW files that hold 4f electrons in the core."], "values": {"sites": {"Sb1": {"isomer_shift_mm_per_s": -1.24, "quadrupole_coupling_mm_per_s": 14.82, "Vzz_1e21_V_per_m2": -33.8, "asymmetry": 0, "Vzz_axis": "along c"}, "Sb2": {"isomer_shift_mm_per_s": 1.64, "quadrupole_coupling_mm_per_s": -2.17, "Vzz_1e21_V_per_m2": 4.96, "asymmetry": 0, "Vzz_axis": "along c"}}, "mean_isomer_shift_mm_per_s": 0.2}, "structure": {"origin_choice": 2, "cell": {"a": 4.337, "c": 9.461}, "sites": [["Tb", "2c", 0.25, 0.25, 0.2389], ["Ni", "2a", 0.75, 0.25, 0], ["Sb", "2b", 0.75, 0.25, 0.5], ["Sb", "2c", 0.25, 0.25, 0.8629]], "relaxed_in": "r²SCAN", "starting_structure": "a calculated one from the Materials Project"}, "ground_state": {"method": "r²SCAN", "program": "our DFT code", "energy_above_hull_meV_per_atom": 58, "magnetic_order_without_4f_moments": "none"}, "notes_on_the_results": {"notes": ["By Löwdin's projections, Sb1's valence shell holds 1.68 s and 3.41 p electrons, of which the p orbital along the axis of Vzz holds 1.38 electrons, and the two across it 1.01 each on average; Sb2's valence shell holds 1.56 s and 3.75 p electrons, of which the p orbital along the axis of Vzz holds 1.23 electrons, and the two across it 1.26 each on average. These counts move charge from anions to cations, so they compare only between sites with like neighbours, and to about 0.03 electron. In our tests such counts followed large changes of a gradient, but not always those of about 10%. In a few test crystals an s electron was worth about −19 mm/s of shift, and a p electron +1."]}, "run_times": {"this_property": ["Our DFT code, r²SCAN single point with electric field gradients (8 atoms, 2,250 k-points): 18 s on 16 vCPUs (AMD EPYC).", "Our DFT code, r²SCAN single point with electric field gradients (8 atoms, 1,152 k-points): 32 s on 4 vCPUs (AMD EPYC).", "Our DFT code, r²SCAN single point (8 atoms, 486 k-points): 24 s on 4 vCPUs (AMD EPYC).", "Together these used 8.5 vCPU-minutes."]}}